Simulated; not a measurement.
{"series": "Capture at the levels of Bi_Al in α-Al₂O₃", "what_changes": "the charge", "about": "These values are gathered from the members' own records, and the series may have further members that aren't given here. A pair of members is compared in the methods that have both. The methods disagree on it if two put it in opposite orders, each by more than any stated margin, and it's otherwise too close to tell if one is within that margin. Signs are counted likewise. A percentage is null where the mean size is within the margin. Agreement between methods doesn't show that they're right.", "quantities": [{"quantity": "the level above the valence band, in eV", "methods_and_checks": ["DFT, in supercells of 120 to 224 sites, with the screened hybrid HSE06, r²SCAN with 1/ε∞ of exact exchange (DD-r²SCAN), the middle-range hybrid HISS and plain r²SCAN. Each has its own band edges and its own curves, along the line between the two charges' minima. A small v is a vacancy. HSE06's levels passed their lab check, missing 55 measured ones, mostly in Si, Ge and GaN, by 0.13 eV on average (10% of the gap), while HISS's and r²SCAN's failed it. HSE06's differences within a host missed by 0.14 eV, nearly their own mean size, its only three in oxides were about 0.4 eV too shallow, and no gate oxide or silicon nitride was checked."], "members": [{"member": "(+2/+1)", "HSE06": 2.53, "DD-r²SCAN": 3.58, "HISS": 3.22, "r²SCAN": 1.68}, {"member": "(+1/0)", "HSE06": 2.78, "DD-r²SCAN": 3.8, "HISS": 3.33, "r²SCAN": 2.06}, {"member": "(0/-1)", "HSE06": 7.04, "DD-r²SCAN": 8.08, "HISS": 7.72, "r²SCAN": 6.29}, {"member": "(-1/-2)", "HSE06": 7.23, "DD-r²SCAN": 8.4, "HISS": 7.94, "r²SCAN": 6.55}], "agreement": {"margin": 0.03, "all methods": {"on_each_member's_sign": {"agree": 4, "disagree": 0}, "on_each_pair's_order": {"agree": 6, "disagree": 0}}, "DD-r²SCAN against HSE06": {"on_each_member's_sign": {"agree": 4, "disagree": 0}, "on_each_pair's_order": {"agree": 6, "disagree": 0}, "mean_difference": 1.07, "mean_absolute_difference_as_percent_of_the_mean_size": 21.9, "mean_absolute_difference_in_changes_between_members_as_percent_of_their_mean_size": 2.5}, "HISS against HSE06": {"on_each_member's_sign": {"agree": 4, "disagree": 0}, "on_each_pair's_order": {"agree": 6, "disagree": 0}, "mean_difference": 0.658, "mean_absolute_difference_as_percent_of_the_mean_size": 13.4, "mean_absolute_difference_in_changes_between_members_as_percent_of_their_mean_size": 2.7}, "r²SCAN against HSE06": {"on_each_member's_sign": {"agree": 4, "disagree": 0}, "on_each_pair's_order": {"agree": 6, "disagree": 0}, "mean_difference": -0.75, "mean_absolute_difference_as_percent_of_the_mean_size": 15.3, "mean_absolute_difference_in_changes_between_members_as_percent_of_their_mean_size": 2.9}}}, {"quantity": "the mean of the two charges' relaxation energies, in eV", "methods_and_checks": ["DFT, in supercells of 120 to 224 sites, with the screened hybrid HSE06, r²SCAN with 1/ε∞ of exact exchange (DD-r²SCAN), the middle-range hybrid HISS and plain r²SCAN. Each has its own band edges and its own curves, along the line between the two charges' minima. A small v is a vacancy. These missed their lab check: 20 in HSE06, mostly in GaN, were too large by 0.17 eV on average (53% of their mean), as an offset and not a factor, though changes within a host were good to 28%."], "members": [{"member": "(+2/+1)", "HSE06": 1.46, "DD-r²SCAN": 1.61, "HISS": 1.63, "r²SCAN": 1.32}, {"member": "(+1/0)", "HSE06": 1.19, "DD-r²SCAN": 1.29, "HISS": 1.31, "r²SCAN": 1.1}, {"member": "(0/-1)", "note": "r²SCAN's rests on an extended curve.", "HSE06": 1.54, "DD-r²SCAN": 1.69, "HISS": 1.67, "r²SCAN": 1.51}, {"member": "(-1/-2)", "HSE06": 1.5, "DD-r²SCAN": 1.59, "HISS": 1.61, "r²SCAN": 1.47}], "agreement": {"margin": 0.03, "all methods": {"on_each_member's_sign": {"agree": 4, "disagree": 0}, "on_each_pair's_order": {"agree": 5, "disagree": 0}}, "DD-r²SCAN against HSE06": {"on_each_member's_sign": {"agree": 4, "disagree": 0}, "on_each_pair's_order": {"agree": 5, "disagree": 0}, "mean_difference": 0.123, "mean_absolute_difference_as_percent_of_the_mean_size": 8.6, "mean_absolute_difference_in_changes_between_members_as_percent_of_their_mean_size": 21.1}, "HISS against HSE06": {"on_each_member's_sign": {"agree": 4, "disagree": 0}, "on_each_pair's_order": {"agree": 5, "disagree": 0}, "mean_difference": 0.133, "mean_absolute_difference_as_percent_of_the_mean_size": 9.3, "mean_absolute_difference_in_changes_between_members_as_percent_of_their_mean_size": 17.4}, "r²SCAN against HSE06": {"on_each_member's_sign": {"agree": 4, "disagree": 0}, "on_each_pair's_order": {"agree": 6, "disagree": 0}, "mean_difference": -0.0725, "mean_absolute_difference_as_percent_of_the_mean_size": 5.1, "mean_absolute_difference_in_changes_between_members_as_percent_of_their_mean_size": 35.8}}}, {"quantity": "the classical barrier to capturing an electron, in eV, where the level is in the gap and the curves give one under 2.5", "methods_and_checks": ["DFT, in supercells of 120 to 224 sites, with the screened hybrid HSE06, r²SCAN with 1/ε∞ of exact exchange (DD-r²SCAN), the middle-range hybrid HISS and plain r²SCAN. Each has its own band edges and its own curves, along the line between the two charges' minima. A small v is a vacancy. These missed their lab check: half of 16 in HSE06 were 0.12 to 2.3 eV where the measured activation energy is under 0.09, so a high one doesn't show that the real capture is slow."], "members": [{"member": "(+2/+1)", "note": "HSE06's is over 2.5."}, {"member": "(+1/0)", "note": "HSE06's is over 2.5."}, {"member": "(0/-1)", "note": "DD-r²SCAN's and r²SCAN's rest on an extended curve.", "HSE06": 0.04, "DD-r²SCAN": 0.02, "HISS": 0.0, "r²SCAN": 0.07}, {"member": "(-1/-2)", "HSE06": 0.06, "DD-r²SCAN": 0.01, "HISS": 0.0}]}, {"quantity": "the classical barrier to capturing a hole, in eV, where the level is in the gap and the curves give one under 2.5", "methods_and_checks": ["DFT, in supercells of 120 to 224 sites, with the screened hybrid HSE06, r²SCAN with 1/ε∞ of exact exchange (DD-r²SCAN), the middle-range hybrid HISS and plain r²SCAN. Each has its own band edges and its own curves, along the line between the two charges' minima. A small v is a vacancy. These missed their lab check: half of 16 in HSE06 were 0.12 to 2.3 eV where the measured activation energy is under 0.09, so a high one doesn't show that the real capture is slow."], "members": [{"member": "(+2/+1)", "r²SCAN": 0.06}, {"member": "(+1/0)"}, {"member": "(0/-1)", "note": "HSE06's is over 2.5."}, {"member": "(-1/-2)", "note": "HSE06's is over 2.5."}]}]}